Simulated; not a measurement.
{"formula": "Sr6As3N", "space_group": "P2_1/c", "property": "band gap", "method": {"name": "HSE06, without phonons or spin–orbit coupling, but for the values that name the coupling", "program": "dft", "known_error": "In our tests on 150 semiconductors to which it gave 1 to 4 eV, HSE06 missed the measured gap by 0.3 eV on average, and was up to about 1 eV too narrow in ionic ones."}, "notes": ["Coordinates of k are in the reciprocal axes of the conventional cell."], "structure": {"cell": {"a": 7.351, "b": 7.825, "c": 12.866, "beta": 124.93}, "sites": [["Sr", "4e", 0.1516, 0.1761, 0.4422], ["Sr", "4e", 0.2633, 0.7091, 0.4349], ["Sr", "4e", 0.389, 0.0546, 0.2685], ["As", "2a", 0, 0, 0], ["As", "4e", 0.2268, 0.0718, 0.7487], ["N", "2d", 0.5, 0, 0.5]], "relaxed_in": "r²SCAN+rVV10", "starting_structure": "a calculated one from the Alexandria database"}, "values": {"band_gap_eV": 1.32, "gap_type": "direct", "valence_top_at": "Γ", "conduction_bottom_at": "Γ", "least_direct_gap_eV": 1.32, "band_gap_with_spin_orbit_eV": 1.3}, "ground_state": {"method": "r²SCAN+rVV10", "program": "dft", "energy_above_hull_meV_per_atom": 64, "band_gap_eV": 1.06, "magnetic_order": "none"}, "notes_on_the_results": {"notes": ["The valence bands are as high at the zone-boundary point k = (0.5, 0.5, −0.5), to within 0.01 eV.", "The gap with spin–orbit coupling is HSE06's, less the 0.02 eV that the coupling takes from the gap in r²SCAN on this structure."]}, "run_times": {"this_property": ["HSE06 single point with band energies (20 atoms, 24 k-points, bands at 4 k-points): 24 s on 32 vCPUs (AMD EPYC).", "r²SCAN single point (20 atoms, 18 k-points): 15 s on 4 vCPUs (AMD EPYC).", "r²SCAN single point (20 atoms, 72 k-points): 14 s on 16 vCPUs (AMD EPYC).", "r²SCAN single point with band energies (20 atoms, 18 k-points, bands at 53 k-points): 20 s on 16 vCPUs (AMD EPYC).", "r²SCAN single point with band energies (20 atoms, 18 k-points, bands at 10 k-points): 24 s on 4 vCPUs (AMD EPYC).", "r²SCAN+SOC single point with band energies (20 atoms, 18 k-points, with a search for the band edges over many further k-points): 26 s on 16 vCPUs (AMD EPYC).", "Together these used 31 vCPU-minutes.", "Of these, the runs added for a study of the band edges with spin–orbit coupling (methods run: r²SCAN, r²SCAN+SOC) used 19 vCPU-minutes.", "A calculation may also rest on runs that weren't added for it."]}}